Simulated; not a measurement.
{"formula": "C7H9LiO9S", "space_group": "P-1", "property": "electric field gradients and quadrupole couplings", "method": {"name": "r²SCAN+rVV10", "program": "dft", "known_error": "In our tests on 74 crystals, 83 quadrupole couplings of various elements lay typically 10% from the measured ones, and within 25% four times in five, though small ones can be far off."}, "notes": ["The gradients are for atoms at rest. Vzz is the tensor's principal value of largest size. A coupling is the size of eQVzz/h, for the isotope's tabulated quadrupole moment Q (Stone, IAEA, INDC(NDS)-0833, 2021). A site's number counts its element's sites in the structure's order.", "Our tests had no ²H. Where water or a CH₃, NH₃ or NH₄ group turns, a measured coupling is an average, and can be far smaller.", "The remaining notes are on the crystal's structure and ground state.", "The gap in r²SCAN+rVV10 is typically 20 to 30% too narrow, by our tests."], "caution": "Some of these results are doubtful; see the notes after them.", "structure": {"cell": {"a": 6.556, "b": 7.146, "c": 11.551, "alpha": 83.52, "beta": 78.67, "gamma": 68.61}, "sites": [["Li", "2i", 0.2222, 0.0243, 0.4801], ["H", "2i", -0.0054, 0.0854, 0.3256], ["H", "2i", 0.0503, 0.6353, 0.8133], ["H", "2i", 0.1418, 0.7254, 0.6033], ["H", "2i", 0.0856, 0.5984, 0.3669], ["H", "2i", 0.1581, 0.3434, 0.9007], ["H", "2i", 0.2435, 0.781, 0.1306], ["H", "2i", 0.3169, 0.6133, 0.3601], ["H", "2i", 0.3591, 0.3094, 0.3429], ["H", "2i", 0.4717, 0.3896, 0.1495], ["C", "2i", 0.1192, 0.1247, 0.1018], ["C", "2i", 0.2389, 0.1842, 0.888], ["C", "2i", 0.2312, 0.0514, 0.9859], ["C", "2i", 0.3463, 0.114, 0.778], ["C", "2i", 0.3342, 0.8416, 0.9703], ["C", "2i", 0.4555, 0.9046, 0.7633], ["C", "2i", 0.4464, 0.7707, 0.8596], ["O", "2i", 0.0331, 0.3225, 0.1078], ["O", "2i", 0.056, 0.8675, 0.5931], ["O", "2i", 0.1045, 0.0094, 0.1894], ["O", "2i", 0.1962, 0.2412, 0.5812], ["O", "2i", 0.2416, 0.484, 0.6957], ["O", "2i", 0.241, 0.5376, 0.331], ["O", "2i", 0.328, 0.7066, 0.0591], ["O", "2i", 0.4355, 0.1568, 0.344], ["O", "2i", 0.4348, 0.7656, 0.4105], ["S", "2i", 0.3369, 0.2793, 0.6534]], "relaxed_in": "r²SCAN+rVV10", "starting_structure": "a measured one from the Crystallography Open Database"}, "values": {"sites": {"Li": {"Vzz_1e21_V_per_m2": 0.051, "asymmetry": 0.3, "Vzz_axis": "at 45° to its shortest bond (to O)", "isotope": "7Li", "quadrupole_coupling_size_MHz": 0.049, "highest_NQR_line_MHz": 0.025}, "H1": {"Vzz_1e21_V_per_m2": 3.11, "asymmetry": 0.15, "isotope": "2H", "quadrupole_coupling_size_MHz": 0.215, "highest_NQR_line_MHz": 0.169}, "H2": {"Vzz_1e21_V_per_m2": 3.39, "asymmetry": 0.12, "isotope": "2H", "quadrupole_coupling_size_MHz": 0.234, "highest_NQR_line_MHz": 0.183}, "H3": {"Vzz_1e21_V_per_m2": 3.86, "asymmetry": 0.11, "isotope": "2H", "quadrupole_coupling_size_MHz": 0.267, "highest_NQR_line_MHz": 0.207}, "H4": {"Vzz_1e21_V_per_m2": 3.67, "asymmetry": 0.12, "isotope": "2H", "quadrupole_coupling_size_MHz": 0.253, "highest_NQR_line_MHz": 0.198}, "H5": {"Vzz_1e21_V_per_m2": 2.86, "asymmetry": 0.06, "isotope": "2H", "quadrupole_coupling_size_MHz": 0.198, "highest_NQR_line_MHz": 0.151}, "H6": {"Vzz_1e21_V_per_m2": 3.09, "asymmetry": 0.15, "isotope": "2H", "quadrupole_coupling_size_MHz": 0.213, "highest_NQR_line_MHz": 0.168}, "H7": {"Vzz_1e21_V_per_m2": 3.52, "asymmetry": 0.13, "isotope": "2H", "quadrupole_coupling_size_MHz": 0.243, "highest_NQR_line_MHz": 0.191}, "H8": {"Vzz_1e21_V_per_m2": 2.02, "asymmetry": 0.17, "isotope": "2H", "quadrupole_coupling_size_MHz": 0.139, "highest_NQR_line_MHz": 0.111}, "H9": {"Vzz_1e21_V_per_m2": 2.82, "asymmetry": 0.08, "isotope": "2H", "quadrupole_coupling_size_MHz": 0.195, "highest_NQR_line_MHz": 0.15}, "C1": {"Vzz_1e21_V_per_m2": -3.39, "asymmetry": 0.99}, "C2": {"Vzz_1e21_V_per_m2": 3.65, "asymmetry": 0.23}, "C3": {"Vzz_1e21_V_per_m2": -0.65, "asymmetry": 0.19}, "C4": {"Vzz_1e21_V_per_m2": 1.56, "asymmetry": 0.67}, "C5": {"Vzz_1e21_V_per_m2": -3.58, "asymmetry": 0.47}, "C6": {"Vzz_1e21_V_per_m2": -3.39, "asymmetry": 0.4}, "C7": {"Vzz_1e21_V_per_m2": 1.27, "asymmetry": 0.59}, "O1": {"Vzz_1e21_V_per_m2": 14.2, "asymmetry": 0.35, "isotope": "17O", "quadrupole_coupling_size_MHz": 8.76, "highest_NQR_line_MHz": 2.57}, "O2": {"Vzz_1e21_V_per_m2": -12.8, "asymmetry": 0.88, "isotope": "17O", "quadrupole_coupling_size_MHz": 7.94, "highest_NQR_line_MHz": 2.14}, "O3": {"Vzz_1e21_V_per_m2": -11.8, "asymmetry": 0.62, "isotope": "17O", "quadrupole_coupling_size_MHz": 7.3, "highest_NQR_line_MHz": 2.06}, "O4": {"Vzz_1e21_V_per_m2": 12.6, "asymmetry": 0.1, "isotope": "17O", "quadrupole_coupling_size_MHz": 7.79, "highest_NQR_line_MHz": 2.33}, "O5": {"Vzz_1e21_V_per_m2": 12.8, "asymmetry": 0.17, "isotope": "17O", "quadrupole_coupling_size_MHz": 7.95, "highest_NQR_line_MHz": 2.37}, "O6": {"Vzz_1e21_V_per_m2": -13.2, "asymmetry": 0.76, "isotope": "17O", "quadrupole_coupling_size_MHz": 8.15, "highest_NQR_line_MHz": 2.24}, "O7": {"Vzz_1e21_V_per_m2": 13.9, "asymmetry": 0.46, "isotope": "17O", "quadrupole_coupling_size_MHz": 8.62, "highest_NQR_line_MHz": 2.49}, "O8": {"Vzz_1e21_V_per_m2": 14.0, "asymmetry": 0.4, "isotope": "17O", "quadrupole_coupling_size_MHz": 8.64, "highest_NQR_line_MHz": 2.52}, "O9": {"Vzz_1e21_V_per_m2": 12.6, "asymmetry": 0.07, "isotope": "17O", "quadrupole_coupling_size_MHz": 7.82, "highest_NQR_line_MHz": 2.34}, "S": {"Vzz_1e21_V_per_m2": -1.93, "asymmetry": 0.13, "isotope": "33S", "quadrupole_coupling_size_MHz": 3.23, "highest_NQR_line_MHz": 1.62}}}, "ground_state": {"method": "r²SCAN+rVV10", "program": "dft", "energy_above_hull_meV_per_atom": 110, "magnetic_order": "none"}, "notes_on_the_results": {"notes": ["Where the asymmetry is near 1, Vzz's sign and axis say little.", "The remaining notes are on the crystal's structure and ground state.", "Its volume ends 7% smaller than in the measured structure from which it began. The calculation leaves out thermal and zero-point expansion."]}, "run_times": {"this_property": ["r²SCAN+rVV10 single point with electric field gradients (54 atoms, 90 k-points): 14 s on 16 vCPUs (AMD EPYC)."]}}